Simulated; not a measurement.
{"title": "On CaF₂(111), one Ca atom takes 1 C₂H₅ in exchange for the surface's halide", "sort": "ligand exchange", "process": "A model of a step in thermal atomic layer etching. Materials and reagents are varied systematically, so this pair needn't be a known or workable etch.", "surface": "CaF₂(111). The reacting atom is one of the top Ca atoms, chosen for its low coordination. It starts with 7 F as neighbours, of which no F is terminal.", "notation": "Each energy is that of its equation's right side less the left, so it's negative where energy is released. What isn't in square brackets is a gas.", "series": [{"series": "On fluorides and fluorinated surfaces, a metal atom takes 1 C₂H₅ in exchange for the surface's halide", "what_changes": "the surface", "here": "CaF₂(111)"}, {"series": "On the (111) face of a fluorite difluoride, a metal atom takes 1 C₂H₅ in exchange for the surface's halide", "what_changes": "the compound", "here": "CaF₂"}, {"series": "On CaF₂(111), one Ca atom takes 1 of an anionic ligand in exchange for the surface's halide", "what_changes": "the ligand", "here": "C₂H₅"}, {"series": "On CaF₂(111), one Ca atom takes one C₂H₅ after another", "what_changes": "their number", "here": 1}], "method": {"slab": "The slab was cut from the crystal, at r²SCAN+rVV10's lattice, as a stoichiometric and nonpolar one whose ending the learned potential PET-MAD chose. Both its sides were relaxed in r²SCAN+rVV10 before its lowest atoms were held. For this record DFT relaxed all but the 24 held atoms of the slab's 108 (Ca₃₆F₇₂), in a periodic cell of 13.27 by 13.27 Å at 60° (1.52 nm²) that is 27.5 Å high.", "dft": "Plane-wave PAW DFT in our DFT code, with a cutoff of 570 eV (around which the plane waves fade out), the Γ point alone, Gaussian smearing of 0.02 eV and a dipole correction. Each gas is one molecule in a box, at the same cutoff. Structures were converged on r²SCAN+rVV10's own forces, to 0.03 eV/Å unless a doubt says otherwise, by our optimiser, in which a learned potential only chooses the next point. Each energy is then a single point with a search for lower electronic states, magnetic ones included. The values in HSE06-D3(BJ), rev-vdW-DF2, RPBE and ωB97M-V are such single points on r²SCAN+rVV10's structures, and not those methods' own minima or saddles. RPBE has no dispersion term, so can put a state that dispersion binds, as it does a large adsorbed molecule, far too high.", "search": "Each changed surface was searched with the potential PET-MAD-S 1.6, learned from r²SCAN without spin, with D3(BJ) added, in 144 to 480 relaxations from random starts, short hot dynamics, ligands placed anew and hops of anions. Only forms in which every ligand is whole and bonded to the reacting atom, and no other metal atom has moved by over 1.6 Å, were counted. Those counts include a deeper search, from new starts and with more moves of anions, for the surface without its Ca atom and 2 F. The vacancy was also searched without the limit on moves, which gained 0.1 eV at most. Molecules' shapes and spins were searched with the learned potential OrbMol-v2. DFT relaxed the lowest one or few of each, and its own lowest is given. A lower form may exist.", "crystal": "The bulk crystal is CaF₂ in the space group Fm-3m, relaxed in r²SCAN+rVV10, with a 7×7×7 mesh of k-points."}, "known_errors": ["This sort missed our check against the temperatures at which chlorosilanes and TiCl₄ begin to etch fluoride powders, which tests only an order. Over 17 cases, the energy of an atom's whole removal from one flat face in r²SCAN+rVV10 put 28 of 38 like pairs (74%) in the measured order, where the mark was 75% and chance gives 50%. Those cases rest on seven slabs, and no other ligand or sort of surface was tested.", "A search with twice the effort and another seed led DFT to a form of one of the changed surfaces over 0.1 eV lower in 11 of 46 repeated cases (by up to 1.33 eV). Those repeats were made without any deeper search. On halides, slabs with 1.5 to 2.1 times the atoms changed 12 cases' energies by 0.076 eV on average (2.1% of their mean size), and by at most 0.22. VASP, on the same structures and where it found the same total moments, changed 26 cases' energies by 0.035 eV on average (1.3% of their mean size), and by at most 0.18. A finer k-mesh changed 24 cases' energies by 0.007 eV on average (0.2% of their mean size), and by at most 0.08.", "With two or more ligands on the atom, one search alone can miss a far lower form. ", "Molecules and crystals passed our check of the changes between like cases, against measured or tabulated enthalpies, which include the vibrations that these energies lack. r²SCAN+rVV10's mean errors, with their shares of the enthalpies' mean size, were 0.17 eV (5%) for 19 sublimations of halides, 0.10 eV (9%) for 13 gaseous dimers and adducts, 0.31 eV (33%) for 9 gas reactions that each exchange two to four F for Cl (half of it from InF₃ alone) and 0.33 eV (35%) for 4 reactions that form gaseous acetylacetonates. In the first two groups its values mostly lie above the enthalpies. On r²SCAN+rVV10's structures the four shares were 4, 8, 50 and 52% in HSE06-D3(BJ); 11, 10, 39 and 46% in rev-vdW-DF2; 43, 42, 41 and 53% in RPBE; 4, 5, 35 and 24% in ωB97M-V.", "Energies are electronic ones, extrapolated to no smearing, with no zero-point, thermal or entropy terms and no spin–orbit coupling. They hold for this slab and coverage, and the slab's size wasn't varied for this case.", "These are differences between minima. No barrier was calculated, nor any decomposition of the ligands, and each gas is the one written molecule, though some would condense or form larger ones."], "values": [{"quantity": "energy to take up the last ligand from its acid", "definition": "[the starting surface] + C₂H₆ → [the surface with 1 C₂H₅ on its Ca atom and 1 F fewer] + HF", "eV": {"r²SCAN+rVV10": 3.34, "HSE06-D3(BJ)": 3.18, "rev-vdW-DF2": 3.3, "RPBE": 3.55, "ωB97M-V": 3.29}, "agreement": "The 4 methods with dispersion agree on the sign, and span 0.16 eV, or 5% of r²SCAN+rVV10's value. RPBE, without dispersion, has the same sign as r²SCAN+rVV10."}, {"quantity": "energy for the atom to leave with its ligands", "definition": "[the surface with 1 C₂H₅ on its Ca atom and 1 F fewer] → [the surface without its Ca atom and 2 F] + CaF(C₂H₅)", "eV": {"r²SCAN+rVV10": 6.12, "HSE06-D3(BJ)": 6.09, "rev-vdW-DF2": 5.5, "RPBE": 4.07, "ωB97M-V": 6.22}, "agreement": "The 4 methods with dispersion agree on the sign, and span 0.72 eV, or 12% of r²SCAN+rVV10's value. RPBE, without dispersion, has the same sign as r²SCAN+rVV10."}, {"quantity": "energy for the atom to leave as its plain halide", "definition": "[the starting surface] → [the surface without its Ca atom and 2 F] + CaF₂", "eV": {"r²SCAN+rVV10": 6.55, "HSE06-D3(BJ)": 6.46, "rev-vdW-DF2": 5.92, "RPBE": 4.75, "ωB97M-V": 6.66}, "agreement": "The 4 methods with dispersion agree on the sign, and span 0.74 eV, or 11% of r²SCAN+rVV10's value. RPBE, without dispersion, has the same sign as r²SCAN+rVV10."}, {"quantity": "energy of the whole removal from this site", "definition": "[the starting surface] + C₂H₆ → [the surface without its Ca atom and 2 F] + CaF(C₂H₅) + HF", "eV": {"r²SCAN+rVV10": 9.46, "HSE06-D3(BJ)": 9.27, "rev-vdW-DF2": 8.8, "RPBE": 7.62, "ωB97M-V": 9.52}, "agreement": "The 4 methods with dispersion agree on the sign, and span 0.72 eV, or 8% of r²SCAN+rVV10's value. RPBE, without dispersion, has the same sign as r²SCAN+rVV10."}, {"quantity": "energy of the whole removal from the bulk crystal", "definition": "[one Ca atom's share of the bulk crystal] + C₂H₆ → CaF(C₂H₅) + HF", "eV": {"r²SCAN+rVV10": 7.53, "HSE06-D3(BJ)": 7.39, "rev-vdW-DF2": 7.0, "RPBE": 6.07, "ωB97M-V": 7.46}, "agreement": "The 4 methods with dispersion agree on the sign, and span 0.53 eV, or 7% of r²SCAN+rVV10's value. RPBE, without dispersion, has the same sign as r²SCAN+rVV10."}, {"quantity": "energy to take up the last ligand from another reagent", "definition": "[the starting surface] + Zn(C₂H₅)₂ → [the surface with 1 C₂H₅ on its Ca atom and 1 F fewer] + ZnF(C₂H₅)", "eV": {"r²SCAN+rVV10": 2.02, "HSE06-D3(BJ)": 1.97, "rev-vdW-DF2": 2.03, "RPBE": 2.27, "ωB97M-V": 2.03}, "agreement": "The 4 methods with dispersion agree on the sign, and span 0.06 eV, or 3% of r²SCAN+rVV10's value. RPBE, without dispersion, has the same sign as r²SCAN+rVV10."}, {"quantity": "energy of the whole removal from this site by that reagent", "definition": "[the starting surface] + Zn(C₂H₅)₂ → [the surface without its Ca atom and 2 F] + CaF(C₂H₅) + ZnF(C₂H₅)", "eV": {"r²SCAN+rVV10": 8.14, "HSE06-D3(BJ)": 8.06, "rev-vdW-DF2": 7.53, "RPBE": 6.34, "ωB97M-V": 8.26}, "agreement": "The 4 methods with dispersion agree on the sign, and span 0.73 eV, or 9% of r²SCAN+rVV10's value. RPBE, without dispersion, has the same sign as r²SCAN+rVV10."}], "states": {"about": "All of these are r²SCAN+rVV10's, unless a key names another method. An atom's number is its place in the cell, and a bonded neighbour is any atom within about 1.3 times the sum of the covalent radii. A slab's gap and edges are those of the whole thin slab at its k-points, surface states and underside included, so they aren't the material's own. Where a molecule has no bound empty level, its LUMO is a state of its box. The dipole is the whole cell's, and is positive where its positive end is on top. Numbers differ from state to state. Positions are those of the reacting atom, its ligands and their bonded neighbours, or of the atoms around a vacancy, with the vacuum along +z.", "each": [{"state": "the starting surface", "formula": "Ca₃₆F₇₂", "bonded_neighbours_Å": {"Ca16": "F64 2.33, F96 2.35, F65 2.35, F86 2.35, F84 2.35, F67 2.35, F87 2.35"}, "bonds_that_tie_it_to_the_surface_Å": {"Ca16": [2.33, 2.35, 2.35, 2.35, 2.35, 2.35, 2.35]}, "bader_charges_e": {"Ca16": 1.7}, "gap_eV": {"r²SCAN+rVV10": 7.54, "HSE06-D3(BJ)": 8.63}, "band_edges_from_the_vacuum_eV": {"r²SCAN+rVV10": {"highest_filled": -8.5, "lowest_empty": -0.96}, "HSE06-D3(BJ)": {"highest_filled": -9.56, "lowest_empty": -0.93}}, "dipole_e_Å": 0.03, "positions_Å": "Ca16 9.95 9.58 13.05; F64 9.95 9.58 10.71; F65 7.74 9.58 12.25; F67 11.06 7.66 12.26; F84 11.06 11.49 12.26; F86 8.85 7.66 13.84; F87 12.16 9.58 13.84; F96 8.85 11.49 13.85"}, {"state": "the surface with 1 C₂H₅ on its Ca atom and 1 F fewer", "formula": "Ca₃₆C₂H₅F₇₁", "other_starts_relaxed_by_dft_lie_higher_by_eV": [0.03, 0.03, 0.03], "bonded_neighbours_Å": {"Ca16": "F65 2.33, F64 2.34, F84 2.34, F87 2.35, F67 2.35, F86 2.36, C108 2.73"}, "bonds_that_tie_it_to_the_surface_Å": {"Ca16": [2.33, 2.34, 2.34, 2.35, 2.35, 2.36]}, "ligands'_bonds_to_metal_atoms_Å": ["C₂H₅: C108–Ca16 2.73, C108–Ca33 2.68, C108–Ca36 2.74"], "rise_from_its_starting_place_Å": 0.01, "bader_charges_e": {"Ca16": 1.68, "C108": -0.52, "sum over the ligands": -0.77}, "gap_eV": {"r²SCAN+rVV10": 4.01, "HSE06-D3(BJ)": 4.61}, "band_edges_from_the_vacuum_eV": {"r²SCAN+rVV10": {"highest_filled": -4.99, "lowest_empty": -0.99}, "HSE06-D3(BJ)": {"highest_filled": -5.56, "lowest_empty": -0.96}}, "dipole_e_Å": -0.01, "positions_Å": "Ca16 9.95 9.57 13.06; Ca33 9.97 13.43 13.04; Ca36 6.63 11.49 13.06; F64 9.95 9.57 10.72; F65 7.75 9.60 12.28; F67 11.06 7.66 12.26; F84 11.03 11.49 12.26; F86 8.85 7.63 13.83; F87 12.16 9.58 13.84; C108 8.88 11.55 14.61; C109 8.28 10.55 15.61; H110 8.47 12.54 14.90; H111 9.95 11.65 14.89; H112 7.19 10.43 15.50; H113 8.44 10.80 16.67; H114 8.67 9.53 15.48"}, {"state": "C₂H₆", "formula": "C₂H₆", "bonded_neighbours_Å": {"H1": "C2 1.09"}, "bader_charges_e": {"H1": -0.02, "C2": 0.06}}, {"state": "HF", "formula": "HF", "bonded_neighbours_Å": {"H1": "F2 0.92"}, "bader_charges_e": {"H1": 0.72, "F2": -0.72}}, {"state": "the surface without its Ca atom and 2 F", "formula": "Ca₃₅F₇₀", "other_starts_relaxed_by_dft_lie_higher_by_eV": [0.26, 0.45], "bonded_neighbours_Å": {"F64": "Ca30 2.25, Ca35 2.25, Ca14 2.38", "F63": "Ca14 2.24, Ca31 2.25, Ca15 2.25", "F66": "Ca21 2.21, Ca23 2.29, Ca15 2.33", "F83": "Ca32 2.21, Ca33 2.29, Ca31 2.33", "F93": "Ca33 2.21, Ca23 2.21", "Ca23": "F93 2.21, F66 2.29, F84 2.37, F37 2.38, F44 2.39, F48 2.43, F86 2.49", "Ca33": "F93 2.21, F83 2.29, F85 2.37, F72 2.38, F44 2.39, F70 2.43, F92 2.49", "Ca35": "F71 2.22, F64 2.25, F74 2.26, F87 2.30, F78 2.31, F90 2.33"}, "gap_eV": {"r²SCAN+rVV10": 6.36, "HSE06-D3(BJ)": 7.39}, "dipole_e_Å": 0.2, "positions_Å": "Ca23 -0.04 7.70 13.10; Ca33 -0.04 11.45 13.10; Ca35 6.43 11.42 12.96; F63 9.95 9.58 10.56; F64 7.56 9.57 12.35; F66 -2.18 7.48 12.32; F83 -2.18 11.68 12.31; F93 -0.58 9.58 14.14"}, {"state": "CaF(C₂H₅)", "formula": "CaC₂H₅F", "bonded_neighbours_Å": {"Ca1": "F2 1.98, C3 2.36, C4 2.69"}, "bader_charges_e": {"Ca1": 1.58, "F2": -0.82, "C3": -0.45}, "homo_lumo_gap_eV": {"r²SCAN+rVV10": 2.74, "HSE06-D3(BJ)": 3.02}, "positions_Å": "Ca1 7.32 8.94 8.58; F2 7.05 9.84 6.84; C3 8.44 7.10 9.53; C4 7.75 7.54 10.84; H5 9.52 7.08 9.68; H6 8.14 6.07 9.30; H7 8.05 8.56 11.15; H8 7.94 6.93 11.73; H9 6.65 7.56 10.75"}, {"state": "CaF₂", "formula": "CaF₂", "bonded_neighbours_Å": {"Ca1": "F3 1.98, F2 1.98"}, "bader_charges_e": {"Ca1": 1.65, "F3": -0.82}}, {"state": "Zn(C₂H₅)₂", "formula": "ZnC₄H₁₀", "bonded_neighbours_Å": {"Zn1": "C2 1.93, C9 1.93"}, "bader_charges_e": {"Zn1": 0.78, "C9": -0.31}}, {"state": "ZnF(C₂H₅)", "formula": "ZnC₂H₅F", "bonded_neighbours_Å": {"Zn1": "F2 1.74, C3 1.90"}, "bader_charges_e": {"Zn1": 0.99, "F2": -0.72, "C3": -0.27}}]}, "run_times": ["r²SCAN+rVV10 relaxation in our DFT code, with the learned potential PET-MAD choosing the steps, 11 runs (105 to 114 atoms): 29 to 142 s each on 16 vCPUs (AMD EPYC, Intel Xeon).", "r²SCAN+rVV10 single point in our DFT code, with a search for lower electronic states, 11 runs (105 to 114 atoms): 48 to 226 s each on 16 vCPUs (AMD EPYC, Intel Xeon).", "search for low forms with the learned potential PET-MAD and D3(BJ), 5 runs (105 to 114 atoms): 1,204 to 3,940 s each on 16 vCPUs (AMD EPYC, Intel Xeon).", "search for low forms with the learned potential PET-MAD and D3(BJ) (108 atoms): 2,636 s on 32 vCPUs (AMD EPYC).", "rev-vdW-DF2 single point in our DFT code, with a search for lower electronic states, 4 runs (105 to 114 atoms): 33 to 63 s each on 16 vCPUs (AMD EPYC).", "RPBE single point in our DFT code, with a search for lower electronic states, 4 runs (105 to 114 atoms): 28 to 120 s each on 16 vCPUs (AMD EPYC, Intel Xeon).", "HSE06-D3(BJ) single point in our DFT code, with a search for lower electronic states, 2 runs (108 to 114 atoms): 13 to 18 s each on one H100.", "ωB97M-V single point in our DFT code, with a search for lower electronic states, 3 runs (105 to 108 atoms): 31 to 35 s each on one H200.", "ωB97M-V single point in our DFT code, with a search for lower electronic states (114 atoms): 45 s on one H100.", "search for a molecule's low forms with the learned potential OrbMol-v2, 6 runs (2 to 15 atoms): 8 to 43 s each on 8 vCPUs (AMD EPYC, Intel Xeon).", "r²SCAN+rVV10 relaxation of a molecule in our DFT code, with the learned potential OrbMol-v2 choosing the steps, 6 runs (2 to 15 atoms): 12 to 59 s each on 16 vCPUs (AMD EPYC, Intel Xeon).", "r²SCAN+rVV10 single point of a molecule in our DFT code, with a search for lower electronic states, 6 runs (2 to 15 atoms): 32 to 58 s each on 8 vCPUs (AMD EPYC, AMD EPYC 9755).", "rev-vdW-DF2 single point of a molecule in our DFT code, with a search for lower electronic states, 6 runs (2 to 15 atoms): 18 to 49 s each on 8 vCPUs (AMD EPYC, AMD EPYC 9755).", "RPBE single point of a molecule in our DFT code, with a search for lower electronic states, 6 runs (2 to 15 atoms): 9 to 22 s each on 8 vCPUs (AMD EPYC, AMD EPYC 9755).", "HSE06-D3(BJ) single point of a molecule in our DFT code, with a search for lower electronic states, 3 runs (2 to 8 atoms): 19 to 27 s each on 8 vCPUs (AMD EPYC).", "ωB97M-V single point of a molecule in our DFT code, with a search for lower electronic states, 3 runs (2 to 8 atoms): 57 to 66 s each on 8 vCPUs (AMD EPYC).", "HSE06-D3(BJ) single point in our DFT code, with a search for lower electronic states, 2 runs (105 atoms): 15 to 19 s each on one H200.", "HSE06-D3(BJ) single point of a molecule in our DFT code, with a search for lower electronic states (9 atoms): 12 s on one H100.", "ωB97M-V single point of a molecule in our DFT code, with a search for lower electronic states (9 atoms): 20 s on one H100.", "HSE06-D3(BJ) single point of a molecule in our DFT code, with a search for lower electronic states, 2 runs (9 to 15 atoms): 10 to 13 s each on one H200.", "ωB97M-V single point of a molecule in our DFT code, with a search for lower electronic states, 2 runs (9 to 15 atoms): 15 to 20 s each on one H200.", "r²SCAN+rVV10 single point of the bulk crystal in our DFT code, with a search for lower electronic states (3 atoms): 4 s on 16 vCPUs (AMD EPYC).", "rev-vdW-DF2 single point of the bulk crystal in our DFT code, with a search for lower electronic states (3 atoms): 3 s on 16 vCPUs (AMD EPYC).", "RPBE single point of the bulk crystal in our DFT code, with a search for lower electronic states (3 atoms): 4 s on 16 vCPUs (AMD EPYC).", "HSE06-D3(BJ) single point of the bulk crystal in our DFT code, with a search for lower electronic states (3 atoms): 34 s on 16 vCPUs (AMD EPYC).", "ωB97M-V single point of the bulk crystal in our DFT code, with a search for lower electronic states (3 atoms): 17 s on one H200."]}